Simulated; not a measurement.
{"formula": "Ga4SnO7", "space_group": "Pmn2_1", "property": "point defect", "of": {"defect": "interstitial Ga"}, "method": {"name": "r²SCAN supercell at one k-point, searched from several starting structures in PBEsol, relaxed in VASP, given its energies by single points in our DFT code, corrected for its size, and set against HSE06's band edges", "program": "VASP 6.6.1 for the supercells' structures, with our DFT code for their energies, our DFT code for the band edges and the permittivity, and pydefect 0.10.1 for the correction", "known_error": "This sort of defect wasn't checked systematically, but donors' levels deeper than 0.1 eV were 0.4 eV from measured ones on average, and anion vacancies' 0.6 eV; formation energies were 0.5 eV off for Schottky and Frenkel pairs, nearly all in halides, and a like calculation of neutral oxygen vacancies was 0.8 eV off. All those tests but the oxygen vacancies' had VASP's energies for the supercells, and not our DFT code's. The cells weren't relaxed again in our DFT code, which would usually change the energies only slightly. A capture's relaxation and emission peak are more sensitive to that."}, "notes": ["Charges from +3 to +1 were calculated, in a supercell of 96 atoms whose images lie 10.7 Å apart. There, at one mean-value k-point, away from Γ, VASP relaxed nine defect structures with PBEsol, and then, with r²SCAN, the best at each charge that the defect held. A relaxation stops, often at its first step in the second functional, once it is predicted to gain under 4 meV more in the first or 8 meV in the second, and that gain is counted. One that runs out of steps may have up to 50 meV left. The size correction (after Kumagai and Oba) uses a static permittivity of 6.7 to 10.3 by axis.", "The remaining notes are on the crystal's structure and ground state.", "The gap in r²SCAN is typically 20 to 30% too narrow, by our tests."], "caution": "Some of these results are doubtful; see the notes after them.", "structure": {"cell": {"a": 12.953, "b": 5.329, "c": 5.065}, "sites": [["Ga", "4b", 0.1195, 0.1704, 0], ["Ga", "4b", 0.2441, 0.681, 0.0185], ["Sn", "2a", 0, 0.6689, 0.3467], ["O", "2a", 0, 0.329, 0.1061], ["O", "4b", 0.1188, 0.8344, 0.0965], ["O", "4b", 0.1425, 0.1784, 0.651], ["O", "4b", 0.2253, 0.3591, 0.1608]], "relaxed_in": "r²SCAN", "starting_structure": "a calculated one from the Alexandria database"}, "values": {"host_band_gap_eV": 3.9, "stable_charges": [3, 2, 1, 0], "further_charges_may_be_stable": true, "transition_levels": [{"charges": "+3/+2", "above_valence_band_eV": 1.41, "below_conduction_band_eV": 2.49}, {"charges": "+2/+1", "above_valence_band_eV": 2.55, "below_conduction_band_eV": 1.35}, {"charges": "+1/0", "above_valence_band_eV": null, "below_conduction_band_eV": null}], "formation_energy_with_fermi_level_at_valence_band_top_eV": {"+3": -4.09, "+2": -2.68, "+1": -0.13, "0": null}, "formation_energy_with_fermi_level_in_mid_gap_eV": 1.22, "growth_for_these_energies": {"favours_the_defect": "most", "chemical_potentials_from_elements_at_0_K_eV": {"Ga": -1.01}, "in_equilibrium_with": ["the phases into which the crystal would decompose, in its place", "elemental Sn", "solid Ga₂O₃ from the Materials Project", "solid SnO₂ from the Materials Project"]}, "unpaired_electrons": {"+3": 0, "+2": 1, "+1": 0}, "capture_of_a_carrier": {"charge_before": 3, "captures": "electron", "zero_phonon_line_eV": 2.49, "relaxation_energy_eV": 0.92, "mean_phonon_energy_meV": 52, "huang_rhys_factor": null, "classical_barrier_to_nonradiative_capture_eV": null, "emission_peak_if_radiative_eV": 1.57, "emission_width_at_300_K_eV": 0.59}}, "ground_state": {"method": "r²SCAN", "program": "our DFT code", "energy_above_hull_meV_per_atom": 95, "magnetic_order": "none"}, "notes_on_the_results": {"notes": ["Aligned by the mean electrostatic potential, HSE06's valence-band top lies 0.45 eV below r²SCAN's, and its conduction-band bottom 0.35 eV above r²SCAN's, whose gap is 3.09 eV with the supercell's settings. These values leave out spin–orbit coupling, which hardly changes the ground state's gap. Unless it is said below, a deep level stays put while those edges move, so its depth changes by that edge's shift.", "The formation energies and levels are from single points in our DFT code with r²SCAN, at the same k-point, on the structures that VASP relaxed: the perfect cell's and the defect's at charges of +3, +2 and +1. The elements' energies are our DFT code's too, as the chemical potentials are. The structures, the spins, the orbitals that decide which states count, the band masses and the relaxation that follows a capture are VASP's. So are r²SCAN's own gap and band edges above.", "The level (+1/0) isn't settled: at a charge of 0, its electron might trap itself in so polar a crystal, and no distortion that would trap it was calculated. It isn't known whether the defect can turn negative.", "At a charge of +3, it has 3 O at 1.89 Å, and one Sn atom has moved 1.4 Å away from it. At a charge of +2, with one unpaired electron and 57% of the atoms' spin on one Sn and one Ga, it has 3 O at 1.90 to 1.93 Å, and one Sn atom has moved 1.3 Å away from it. At a charge of +1, it has 3 O at 1.98 to 2.26 Å.", "These energies put the crystal 95 meV per atom above its competing phases of other formulas, so it is taken as level with them, which narrows the chemical potentials' range or fixes them. From its element at 0 K, whatever else that would form, it costs 1.01 eV less.", "At a charge of +3 the defect can capture an electron from the conduction-band bottom, which frees 2.49 eV. The atoms then move, by 3.3 amu^½ Å in mass-weighted distance, and give 0.92 eV to phonons, so the emission peaks at 1.57 eV. Of that relaxation, 0.25 eV is the correction for the cell's size, mostly for the ions' polarisation beyond it. The motion and its forces are only those within the cell. By the forces that set off that motion, the phonons' mean energy is 52 meV. That makes the band 0.52 eV wide at half its height in the cold, and 0.59 eV at 300 K. The classical barrier to capture and the Huang–Rhys factor are too sensitive to the small forces that were left on the initial structure to be given. Any error in HSE06's gap passes into these energies. Stiff modes rule the phonons' mean energy, so a Huang–Rhys factor made from it would be a lower bound. In our tests in GaN, this method's emission peaks were 0.15 to 0.9 eV too low.", "These further numbers aren't settled. With a calculated band mass of 0.73 free-electron masses, a hydrogen-like model would bind the electron at a charge of 0 by roughly 0.14 eV.", "These numbers aren't settled, and are only for information. With the Fermi level at the valence-band top, the formation energy came out at 3.63 eV or less at a charge of 0. A bound isn't a run's energy, but that of the next charge with a weakly bound carrier added.", "O₂ is taken as no richer than at 1000 K and 1 bar, and all else is at 0 K. With the Fermi level less than 1.36 eV above the valence-band top its energy is below zero, so it would form until it had pushed the Fermi level back. No growth is in equilibrium with so unstable a crystal. Its own atoms' chemical potentials are on average 0.10 eV higher than those that are used, and one element's may be many times that, which would shift the formation energies, but not the levels.", "The size correction reaches 2.1 eV, so the energy at a charge of +3 is less sure. Each charge's spin was chosen at a k-point that splits degenerate levels, and in PBEsol unless another came close there, so a higher one may be the true one. Only its likeliest places were calculated, so a lower one may have been missed. Only the nearest neighbours are listed, so longer bonds may be left out. HSE06 often makes so wide a gap too narrow, by a few tenths of an eV or, in the widest, by over 2 eV, so levels may lie further from one edge or both than is given, and one just inside the true gap may be missed. The edges' error also passes into the formation energies of charged states, and of those with a shallow or localised carrier."]}, "run_times": {"this_property": ["Our DFT code, r²SCAN single point (24 atoms, 36 k-points): 19 s on 4 vCPUs (AMD EPYC).", "Our DFT code, HSE06 single point with band energies (24 atoms, 18 k-points, bands at 1 k-point): 94 s on 16 vCPUs (AMD EPYC).", "Our DFT code, r²SCAN single point with band energies (24 atoms, 64 k-points, bands at 4 k-points): 26 s on 4 vCPUs (AMD EPYC).", "Our DFT code, r²SCAN DFPT Γ-point phonons, permittivity and Born charges with their ground state (24 atoms, 36 k-points, further k-points of its own for the field's response): 2.2 min on 16 vCPUs (AMD EPYC).", "pydefect, finite-size charge corrections, 14 runs: 2 to 3 s each on 4 vCPUs, summing to 32 s.", "Our DFT code, r²SCAN single point, 4 runs (1 k-point): from 26 s (96 atoms) to 64 s (97 atoms, spin-polarised, charged cell) on 4 vCPUs (Intel Xeon), summing to 2.5 min.", "Its runs, timed or not, include those on the perfect crystal, and any on an element, but not those behind its hull of competing phases."]}}